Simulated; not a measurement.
{"formula": "Fr2ZrW3O12", "space_group": "C2", "property": "point defect", "of": {"defect": "O vacancy", "site": ["O", "4c", 0.1275, 0.6922, 0.6924]}, "method": {"name": "DD-RSH-CAM supercell at one k-point, with the atoms held where r²SCAN left them after a search in PBEsol, and corrected for its size", "program": "VASP 6.6.1, with our DFT code for the band gap and the permittivities, and pydefect 0.10.1 for the correction", "known_error": "Seven anion vacancies' levels were 0.2 eV from measured ones on average."}, "notes": ["The remaining notes are on the crystal's structure and ground state.", "Nearly all the compounds of Fr from which the hull is built are copies of like elements' compounds, so a missing competing phase is likelier than usual.", "In a wide-gap oxide of Ti, V, Nb, Ta, Mo or W, the gap in r²SCAN is typically 0 to 15% below the measured edge of absorption, by our tests."], "caution": "Some of these results are doubtful; see the notes after them.", "structure": {"cell": {"a": 12.809, "b": 7.478, "c": 7.409, "beta": 124.93}, "sites": [["Fr", "4c", 0.1274, 0, 0.3775], ["Zr", "2a", 0, 0.5262, 0], ["W", "2b", 0, 0.4798, 0.5], ["W", "4c", 0.247, 0.735, 0.9796], ["O", "4c", 0.0617, 0.5257, 0.3288], ["O", "4c", 0.1214, 0.3238, 0.689], ["O", "4c", 0.1275, 0.6922, 0.6924], ["O", "4c", 0.1316, 0.3288, 0.0577], ["O", "4c", 0.1354, 0.718, 0.0659], ["O", "4c", 0.1901, 0.0125, 0.9399]], "relaxed_in": "r²SCAN", "starting_structure": "a guess, made by putting other elements into another crystal's structure, with its cell estimated from like compounds, by learned potentials and a fit to DFT's volumes"}, "values": {"host_band_gap_eV": 5.65, "stable_charges": [2, 1, 0], "further_charges_may_be_stable": true, "transition_levels": [{"charges": "+2/+1", "above_valence_band_eV": 4.36, "below_conduction_band_eV": 1.29}, {"charges": "+1/0", "above_valence_band_eV": 4.92, "below_conduction_band_eV": 0.73}]}, "ground_state": {"method": "r²SCAN", "program": "our DFT code", "energy_above_hull_meV_per_atom": 0, "magnetic_order": "none"}, "notes_on_the_results": {"notes": ["Charges from +2 to 0 were calculated, in a supercell of 72 atoms whose images lie 10.5 Å apart. There, at one mean-value k-point, away from Γ, VASP relaxed seven defect structures with PBEsol, and then, with r²SCAN, the best at each charge that the defect held. A relaxation stops, often at its first step in the second functional, once it is predicted to gain under 4 meV more in the first or 8 meV in the second, and that gain is counted. One that runs out of steps may have up to 50 meV left. The size correction (after Kumagai and Oba) uses a static permittivity of 19 to 26 by axis. Of three sites it is on the one that is lowest at a charge of +2, by 0.33 and 0.44 eV in PBEsol. Its other charges were started only there, and on another site its levels may differ. Of the six sites that O has, only three were calculated.", "VASP then ran DD-RSH-CAM on four of the defect's structures and on the perfect cell, with the atoms held. Those are the states that were stable in r²SCAN or might become so, and the hybrid hasn't tested any other charge. The valence-band top is the perfect cell's highest level, moved by r²SCAN's step from its k-point to the true top, and the gap of 5.6 eV is DD-RSH-CAM's by our DFT code. These values leave out spin–orbit coupling, which narrows the ground state's gap by 0.05 eV. DD-RSH-CAM's share of exact exchange falls from 100% at short range to 23% at long range, which is the inverse of the crystal's electronic permittivity, and is half way between at 0.4 Å. Where a band edge is made of d levels whose shell isn't full, DD-RSH-CAM's gap can be far too wide: by 1 to 3 eV in the monoxides from MnO to NiO (Liu et al., 2020, J. Phys.: Condens. Matter 32, 015502). In our tests it is 0.7 eV too wide in TiO₂, whose shell is empty, and in LiCoO₂, whose cobalt has no moment, it is 6.5 eV where HSE06 gives 4.2.", "As the Fermi level rises through the gap, the defect's charge goes from +2 to +1, then 0. (+2/+1) lies 4.36 eV above the valence-band top and 1.29 eV below the conduction-band bottom. (+1/0) lies 4.92 eV above the valence-band top and 0.73 eV below the conduction-band bottom. No negative state was found to be stable in the gap.", "Counting from the valence-band top, the study from r²SCAN's energies, in HSE06's gap of 4.4 eV, has (+2/+1) at 3.51 eV; (+1/0) not settled. That puts (+2/+1) 0.87 eV below HSE06's conduction-band bottom. That study's energy at a charge of +1 isn't plain r²SCAN's, whose self-interaction tends to spread a carrier. The trapped electron's energy is taken from its orbital, as calculated in the same structure without that carrier.", "At a charge of +2, its 2 nearest W (at first 1.80 to 2.13 Å away) move by 0.2 to 0.6 Å outwards. At a charge of +1, with one unpaired electron and 69% of the atoms' spin on one W, its 2 nearest W (at first 1.80 to 2.13 Å away) move by 0.2 to 0.5 Å outwards. At a charge of 0, its 2 nearest W (at first 1.80 to 2.13 Å away) move by 0.2 to 0.5 Å outwards.", "At a charge of +1, DD-RSH-CAM leaves a force of 1.6 eV/Å, net of any in the perfect cell, on an atom, so that state might gain up to some tenths of an eV by relaxing. With self-interaction taken out, the study in r²SCAN traps an electron 0.87 eV from the conduction-band bottom, at a charge of +1. Methods can differ by half an eV or more on such a carrier, even on one structure.", "No run was made at a negative charge, since the search stops where PBEsol shows no level of the defect's own for more electrons, so such a state isn't ruled out."]}, "run_times": {"this_property": ["Our DFT code, r²SCAN DFPT permittivity and Born charges with their ground state (18 atoms, 3×3×3 k-mesh, 4×4×4 k-mesh for the field's response in a reduced basis): 3.5 min on 16 vCPUs (Intel Xeon).", "Our DFT code, RPA@r²SCAN dielectric matrix at one q-point with its ground state (18 atoms, 4 k-points, 1,214 empty bands, 150 eV screening cutoff): 60 s on 16 vCPUs (Intel Xeon).", "Our DFT code, DD-RSH-CAM single point (18 atoms, 16 k-points): 54 s on 16 vCPUs (Intel Xeon).", "Our DFT code, DD-RSH-CAM's screened stand-in single point with band energies (18 atoms, 16 k-points, bands at 2 k-points): 2.1 min on 16 vCPUs (Intel Xeon).", "Our DFT code, r²SCAN single point (18 atoms, 3×3×3 k-mesh): 34 s on 4 vCPUs (Intel Xeon).", "Our DFT code, HSE06 single point with band energies (18 atoms, 16 k-points, bands at 2 k-points): 1.7 min on 16 vCPUs (Intel Xeon).", "Our DFT code, r²SCAN single point with band energies (18 atoms, 4×4×4 k-mesh, bands at 4 k-points): 93 s on 4 vCPUs (Intel Xeon).", "Our DFT code, r²SCAN DFPT Γ-point phonons, permittivity and Born charges with their ground state (18 atoms, 3×3×3 k-mesh, 4×4×4 k-mesh for the field's response in a reduced basis): 8.2 min on 16 vCPUs (AMD EPYC).", "pydefect, finite-size charge corrections, 13 runs: 2 to 4 s each on 4 vCPUs, summing to 29 s.", "Its runs, timed or not, include those on the perfect crystal, and the semilocal search for the defect's structures."]}}